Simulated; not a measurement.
{"material": "Y₃Au₂ on Ge(001)", "family": "metallic compounds on silicon and germanium", "design": {"semiconductor": "Ge", "face": "(001)", "contact": "Y3Au2"}, "name": "Y₃Au₂ on Ge(001)", "semiconductor": "Ge", "semiconductor_face": "(001)", "contact": "Y3Au2", "contact_structure": "relaxed from COD 2018283", "contact_space_group": "P4/mbm", "spin": "none, so any magnetic order is left out", "terminating_element": null, "segregated_element": null, "method": "Periodic cells of alternating semiconductor and contact, each with two interfaces and its own orientation of the contact, which takes the strain. The learned potential PET-MAD chose each cell's endings and arrangement. Our DFT code then relaxed all but the semiconductor's middle in r²SCAN (PAW, 480 eV). A barrier joins r²SCAN's Fermi level to the bulk's HSE06 band edges through the electrostatic potential in that middle, with spin–orbit coupling in the valence edge. It and the interface energy are means of the cell's two interfaces. The interface energy is against the bulk semiconductor and the strained contact, whose strain energy is the learned potential's, at the chemical potentials given, which are in the middle of any range that is left free, and against the pure element for any added atoms. That with no reservoir has each cell at the potentials that favour it least, of those that the two crystals allow. A relaxation has settled once its forces are under 0.12 eV/Å and the next step promises under 0.03 eV, or once they are under 0.35 eV/Å and two steps have gained under 0.03 eV.", "check_against_measurements": {"summary": "This method failed its comparison with measurements on such contacts. Against published barriers of 12 compound contacts on Si and Ge, half of them sputtered nitrides and most with one reading, it was 0.30 eV off (root mean square). The difference between two contacts was 0.36 eV off, which is worse than the 0.26 eV of predicting none, and had the right sign in only 7 of 18 pairs that differ by 0.2 eV or more. Three of the nitrides, including the worst miss, had an amorphous layer at the interface, which the calculation lacks, but it fails without them too. SiGe and interface energies are unchecked. So these values are this method's, and aren't known to be a real contact's.", "properties": {}}, "known_limit": "In the comparison with measurements, six of the seven contacts on Ge whose electron barriers were calculated under 0.35 eV measure 0.49 to 0.60 eV. So a low calculated electron barrier on Ge, or a high one for holes, is probably not a real contact's.", "notes": ["every interface is clean and at 0 K; the search lets the outer 3 to 4 Å of each crystal mix, which for a reactive metal can take up most or all of the contact, as that may be only 11 Å thick", "the search is short and can miss the lowest arrangement, and the barriers have no image lowering or band bending", "the k-mesh is shifted to leave out the zone's centre, so states at a band's very edge aren't sampled; a negative barrier means that the Fermi level lies in the band, and its size is rough", "VASP supplied the band edges' small steps from the k-mesh to the true extrema, and the spin–orbit shift"], "caution": "Some of these results are doubtful; see the notes after them.", "electron_barrier_eV": 0.25, "hole_barrier_eV": 0.41, "hse06_band_gap_eV": 0.65, "interface_energy_J_per_m2": -1.15, "interface_energy_with_no_reservoir_J_per_m2": -0.58, "values_are": "means over the cells", "cells_without_a_result": 0, "barrier_standard_error_eV": 0.14, "barrier_standard_error_is": "from the 0.14 eV by which such a contact's cells usually scatter", "chemical_potentials_against_the_elements_eV": {"Ge": 0.0, "Y": -0.65, "Au": -0.98}, "cells": [{"contact_face": "(001)", "contact_strains_percent": [-1.2, -1.2], "area_angstrom2": 64.4, "formula": "Au12Ge73Y25", "electron_barrier_eV": 0.25, "hole_barrier_eV": 0.41, "interface_energy_J_per_m2": -1.15, "k_mesh": [4, 4, 1], "largest_force_eV_per_angstrom": 0.069, "relaxation_settled": true, "thickest_mixed_layer_angstrom": 4.7, "contact_atoms": 37, "contact_atoms_over_3.6_angstrom_from_the_semiconductors": 9, "structure_from_the_learned_potential": {"lattice_angstrom": [[8.027, 0.0, 0.0], [0.0, 8.027, 0.0], [0.464, -3.76, 39.552]], "species": ["Au", "Ge", "Au", "Y", "Au", "Y", "Ge", "Ge", "Au", "Y", "Ge", "Ge", "Ge", "Y", "Y", "Y", "Y", "Ge", "Ge", "Ge", "Ge", "Ge", "Ge", "Ge", "Ge", "Ge", "Ge", "Ge", "Ge", "Ge", "Ge", "Ge", "Ge", "Ge", "Ge", "Ge", "Ge", "Ge", "Ge", "Ge", "Ge", "Ge", "Ge", "Ge", "Ge", "Ge", "Ge", "Ge", "Ge", "Ge", "Ge", "Ge", "Ge", "Ge", "Ge", "Ge", "Ge", "Ge", "Ge", "Ge", "Ge", "Ge", "Ge", "Ge", "Ge", "Ge", "Ge", "Ge", "Ge", "Ge", "Ge", "Ge", "Ge", "Ge", "Ge", "Ge", "Ge", "Ge", "Y", "Ge", "Y", "Y", "Y", "Ge", "Ge", "Y", "Y", "Ge", "Ge", "Ge", "Y", "Y", "Au", "Au", "Au", "Au", "Y", "Y", "Y", "Y", "Au", "Au", "Au", "Au", "Y", "Y", "Y", "Y", "Y", "Y"], "cartesian_positions_angstrom": [[1.179, 3.442, -15.488], [7.332, 1.137, -15.416], [5.095, 5.368, -14.783], [4.477, 2.345, -14.585], [3.25, 7.658, -14.545], [0.172, 6.293, -14.577], [6.94, 3.777, -13.59], [2.65, 4.519, -13.598], [6.013, 8.021, -13.496], [1.272, 1.647, -13.127], [1.983, 6.677, -12.358], [6.193, 5.898, -12.121], [6.258, 2.024, -11.937], [4.14, 4.012, -11.113], [4.214, 7.985, -11.016], [0.079, 4.134, -10.777], [7.939, 7.863, -10.541], [2.137, 1.961, -10.196], [2.2, 6.011, -9.865], [5.991, 5.933, -9.593], [5.996, 3.404, -8.637], [5.938, 0.722, -8.603], [2.082, 3.882, -8.463], [2.077, 0.072, -8.455], [7.968, 3.965, -7.161], [4.118, 3.968, -7.086], [7.94, 0.047, -7.17], [4.102, 0.057, -7.071], [4.036, 6.022, -5.704], [3.998, 2.014, -5.618], [-0.024, 6.024, -5.747], [0.017, 2.002, -5.676], [6.02, 2.007, -4.257], [6.02, 6.02, -4.257], [2.007, 2.007, -4.257], [2.007, 6.02, -4.257], [6.02, 4.013, -2.838], [6.02, 8.027, -2.838], [2.007, 4.013, -2.838], [2.007, 8.027, -2.838], [0.0, 0.0, -1.419], [0.0, 4.013, -1.419], [4.013, 0.0, -1.419], [4.013, 4.013, -1.419], [0.0, 2.007, 0.0], [0.0, 6.02, 0.0], [4.013, 2.007, 0.0], [4.013, 6.02, 0.0], [2.007, 6.02, 1.419], [2.007, 2.007, 1.419], [6.02, 6.02, 1.419], [6.02, 2.007, 1.419], [2.007, 8.027, 2.838], [2.007, 4.013, 2.838], [6.02, 8.027, 2.838], [6.02, 4.013, 2.838], [4.013, 4.013, 4.257], [4.013, 0.0, 4.257], [8.027, 4.013, 4.257], [8.027, 0.0, 4.257], [4.033, 6.029, 5.676], [4.03, 2.0, 5.682], [7.999, 6.034, 5.689], [7.998, 1.988, 5.698], [2.012, 6.075, 7.055], [2.011, 1.93, 7.074], [6.002, 1.958, 7.171], [6.004, 6.05, 7.16], [2.033, 4.006, 8.349], [5.938, 4.007, 8.546], [2.126, 8.01, 8.601], [5.903, -0.012, 8.689], [0.132, 4.107, 9.854], [3.829, 4.194, 9.943], [0.05, 7.996, 9.93], [3.939, 7.703, 10.303], [0.384, 2.021, 11.311], [0.214, 6.165, 11.618], [5.974, 4.136, 11.675], [4.016, 2.001, 11.798], [6.074, 0.116, 12.35], [2.167, 4.134, 12.422], [2.192, 0.144, 13.251], [7.68, 2.648, 13.647], [4.504, 5.793, 13.652], [7.588, 5.634, 14.434], [4.887, 3.015, 14.69], [7.272, 0.447, 15.084], [2.44, 5.254, 15.17], [3.159, 1.146, 15.821], [0.713, 2.713, 16.404], [4.705, 6.673, 16.476], [1.44, 7.464, 16.487], [5.632, 1.42, 17.104], [3.469, 3.652, 17.244], [7.414, 5.467, 17.248], [5.959, 3.742, 18.85], [3.119, 1.1, 18.819], [7.555, 8.064, 18.754], [1.944, 5.512, 18.782], [3.541, 3.62, 20.587], [5.674, 1.45, 20.637], [1.673, 7.662, 20.965], [7.608, 5.544, 20.722], [0.671, 2.684, 20.841], [4.76, 6.601, 20.524], [5.851, 3.88, 22.687], [3.478, 1.338, 22.697], [7.145, 7.986, 22.68], [2.276, 5.153, 22.73]]}, "structure_relaxed_in_r2scan": {"lattice_angstrom": [[8.027, 0.0, 0.0], [0.0, 8.027, 0.0], [0.498, -3.771, 39.613]], "species": ["Au", "Ge", "Au", "Y", "Au", "Y", "Ge", "Ge", "Au", "Y", "Ge", "Ge", "Ge", "Y", "Y", "Y", "Y", "Ge", "Ge", "Ge", "Ge", "Ge", "Ge", "Ge", "Ge", "Ge", "Ge", "Ge", "Ge", "Ge", "Ge", "Ge", "Ge", "Ge", "Ge", "Ge", "Ge", "Ge", "Ge", "Ge", "Ge", "Ge", "Ge", "Ge", "Ge", "Ge", "Ge", "Ge", "Ge", "Ge", "Ge", "Ge", "Ge", "Ge", "Ge", "Ge", "Ge", "Ge", "Ge", "Ge", "Ge", "Ge", "Ge", "Ge", "Ge", "Ge", "Ge", "Ge", "Ge", "Ge", "Ge", "Ge", "Ge", "Ge", "Ge", "Ge", "Ge", "Ge", "Y", "Ge", "Y", "Y", "Y", "Ge", "Ge", "Y", "Y", "Ge", "Ge", "Ge", "Y", "Y", "Au", "Au", "Au", "Au", "Y", "Y", "Y", "Y", "Au", "Au", "Au", "Au", "Y", "Y", "Y", "Y", "Y", "Y"], "cartesian_positions_angstrom": [[1.188, 3.508, -15.498], [7.331, 1.161, -15.366], [5.108, 5.39, -14.851], [4.482, 2.347, -14.602], [3.236, 7.68, -14.582], [0.146, 6.318, -14.569], [6.97, 3.724, -13.657], [2.695, 4.507, -13.599], [5.966, 8.015, -13.475], [1.268, 1.648, -13.109], [1.982, 6.657, -12.375], [6.155, 5.858, -12.164], [6.247, 2.041, -11.946], [4.139, 4.042, -11.098], [4.213, 7.959, -10.986], [0.049, 4.133, -10.8], [7.919, 7.83, -10.619], [2.138, 1.959, -10.218], [2.165, 6.019, -9.872], [5.989, 5.952, -9.61], [5.994, 3.466, -8.598], [5.967, 0.682, -8.586], [2.061, 3.85, -8.48], [2.077, 0.089, -8.472], [7.967, 3.978, -7.139], [4.1, 3.971, -7.083], [7.954, 0.036, -7.165], [4.102, 0.038, -7.074], [4.028, 6.016, -5.695], [4.0, 2.007, -5.631], [-0.013, 6.026, -5.736], [0.018, 2.001, -5.68], [6.02, 2.007, -4.257], [6.02, 6.02, -4.257], [2.007, 2.007, -4.257], [2.007, 6.02, -4.257], [6.02, 4.013, -2.838], [6.02, 8.027, -2.838], [2.007, 4.013, -2.838], [2.007, 8.027, -2.838], [0.0, 0.0, -1.419], [0.0, 4.013, -1.419], [4.013, 0.0, -1.419], [4.013, 4.013, -1.419], [0.0, 2.007, 0.0], [0.0, 6.02, 0.0], [4.013, 2.007, 0.0], [4.013, 6.02, 0.0], [2.007, 6.02, 1.419], [2.007, 2.007, 1.419], [6.02, 6.02, 1.419], [6.02, 2.007, 1.419], [2.007, 8.027, 2.838], [2.007, 4.013, 2.838], [6.02, 8.027, 2.838], [6.02, 4.013, 2.838], [4.013, 4.013, 4.257], [4.013, 0.0, 4.257], [8.027, 4.013, 4.257], [8.027, 0.0, 4.257], [4.024, 6.026, 5.678], [4.031, 2.001, 5.679], [8.001, 6.033, 5.698], [8.0, 1.989, 5.694], [2.011, 6.069, 7.077], [2.01, 1.911, 7.063], [6.005, 1.976, 7.162], [5.997, 6.058, 7.16], [2.039, 3.974, 8.341], [5.936, 4.016, 8.55], [2.107, 8.014, 8.614], [5.873, 0.01, 8.657], [0.14, 4.075, 9.864], [3.818, 4.223, 9.955], [-0.003, 7.981, 9.923], [3.948, 7.689, 10.283], [0.389, 1.992, 11.348], [0.209, 6.158, 11.62], [5.978, 4.119, 11.688], [4.034, 2.006, 11.711], [6.045, 0.113, 12.418], [2.155, 4.089, 12.469], [2.19, 0.145, 13.204], [7.642, 2.668, 13.653], [4.47, 5.805, 13.611], [7.603, 5.655, 14.435], [4.909, 3.086, 14.735], [7.306, 0.453, 15.108], [2.432, 5.28, 15.173], [3.182, 1.161, 15.761], [0.722, 2.724, 16.378], [4.696, 6.66, 16.461], [1.459, 7.471, 16.456], [5.632, 1.404, 17.083], [3.45, 3.649, 17.242], [7.389, 5.456, 17.264], [5.933, 3.708, 18.858], [3.176, 1.124, 18.79], [7.568, 8.071, 18.706], [1.966, 5.534, 18.759], [3.539, 3.678, 20.646], [5.715, 1.429, 20.662], [1.682, 7.7, 20.912], [7.594, 5.534, 20.666], [0.706, 2.693, 20.814], [4.764, 6.596, 20.53], [5.892, 3.956, 22.738], [3.51, 1.34, 22.716], [7.195, 7.947, 22.711], [2.291, 5.219, 22.782]]}}], "notes_on_the_results": {"notes": ["at electron barriers under 0.28 eV the Fermi level is inside r²SCAN's own conduction band, whose electrons may hold the barrier up", "in its cell the two crystals have mixed, so the interface isn't abrupt: the barrier there is that of the mixed layer found, and not of the contact's own crystal and face, and the interface energy includes the heat of that reaction, as far as this thin cell and short search let it go", "the search could add or remove atoms at the chemical potentials given, as if from a reservoir, and the interface energy includes what that gained; had the two crystals been their only source, with pure elements left over, the same cells would give −0.58 J/m², or less if those elements reacted in turn"]}, "run_times": ["structure search with the learned potential PET-MAD, 2 runs (110 to 115 atoms): 278 to 626 s each on 16 vCPUs (AMD EPYC, Intel Xeon).", "r²SCAN relaxation in our DFT code (110 atoms): 105 s on 16 vCPUs (Intel Xeon).", "r²SCAN single point in our DFT code (110 atoms): 908 s on 16 vCPUs (Intel Xeon)."]}